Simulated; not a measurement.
{"formula": "Pd5CuZn2", "space_group": "Pbam", "property": "relaxed structure and formation energy", "method": {"name": "r²SCAN", "program": "dft", "known_error": "On alloys and other crystals with few anions or none in our tests, it missed measured formation enthalpies by 0.05 eV per atom and volumes by 1.5% on average. Its competing phases and elements may have used any of our builds. Put on one zero, their energies agreed within 0.13 meV per atom in nine of ten, but about one magnetic run in fifty ended in another state."}, "notes": ["The hull is built from a list of measured and predicted phases of these elements, in the same method. Most of those were relaxed by a learned potential and then loosely by DFT, which in a few left the potential's cell as it was.", "In our tests the cohesive energies of 22 transition metals missed by 0.4 eV per atom on average, and a compound carries its elements' errors in proportion.", "The states at the Fermi level are averaged over about 0.1 eV.", "A label such as Pd1 counts that element's sites, in the structure's order.", "The formation energy is relative to fcc Pd (ferromagnetic in r²SCAN, unlike the real metal; the moments lower that metal by about 10 meV per Pd atom), fcc Cu and hcp Zn.", "Our list of phases has no other structure of this formula, so none was compared."], "structure": {"cell": {"a": 5.285, "b": 10.214, "c": 4.173}, "sites": [["Pd", "2a", 0, 0, 0], ["Pd", "4g", 0.1321, 0.2633, 0], ["Pd", "4h", 0.1695, 0.6137, 0.5], ["Cu", "2c", 0, 0.5, 0], ["Zn", "4h", 0.1633, 0.87, 0.5]], "relaxed_in": "r²SCAN", "before_relaxation": {"source": "a calculated one from the Alexandria database", "space_group": "Pbam", "cell": {"a": 5.349, "b": 10.338, "c": 4.237}, "sites": [["Pd", "2a", 0, 0, 0], ["Pd", "4g", 0.1303, 0.2629, 0], ["Pd", "4h", 0.1691, 0.614, 0.5], ["Cu", "2c", 0, 0.5, 0], ["Zn", "4h", 0.1629, 0.8698, 0.5]]}}, "values": {"formation_energy_eV_per_atom": -0.364, "energy_above_hull_meV_per_atom": 32, "cohesive_energy_eV_per_atom": 3.78, "band_gap_eV": 0.0, "states_at_fermi_level_per_eV_per_atom": 0.4, "unenhanced_sommerfeld_coefficient_mJ_per_K2_per_mol_of_atoms": 0.94, "density_g_per_cm3": 10.71, "volume_Å3_per_atom": 14.08, "magnetic_order": "none", "dimensions_of_bonding": 3, "is_polar": false, "nearest_neighbours_Å": {"Pd–Cu": 2.52, "Pd–Zn": 2.59}, "neighbours": {"Pd1": "4 Zn at 2.62 Å, 2 Cu at 2.64 Å and 6 Pd (2 at 2.78 and 4 at 2.96 Å)", "Pd2": "1 Cu at 2.52 Å, 4 Zn (2 at 2.59 and 2 at 2.94 Å) and 7 Pd at 2.66 to 2.91 Å", "Pd3": "2 Cu at 2.55 Å, 4 Zn at 2.61 to 2.68 Å and 7 Pd at 2.79 to 2.96 Å", "Cu": "8 Pd (2 at 2.52, 4 at 2.55 and 2 at 2.64 Å) [cube]", "Zn": "10 Pd at 2.59 to 2.94 Å"}, "shortest_distances_of_other_pairs_Å": {"Cu–Zn": 3.05, "Zn–Zn": 3.17}, "lowest_mixture_of_other_formulas": [{"formula": "Pd2Zn", "space_group": "Pnma", "share_of_atoms": 0.531, "formation_energy_eV_per_atom": -0.48, "structure_is_from": "the Materials Project"}, {"formula": "Pd3Cu2Zn", "space_group": "P-3m1", "share_of_atoms": 0.375, "formation_energy_eV_per_atom": -0.336, "structure_is_by_analogy": true}, {"formula": "Pd8Zn", "space_group": "I4/mmm", "share_of_atoms": 0.094, "formation_energy_eV_per_atom": -0.166, "structure_is_from": "OQMD"}], "energy_above_that_mixture_meV_per_atom": 32}, "notes_on_the_results": {"notes": ["DFT reaches this structure both by itself and after a learned potential has taken the relaxation's first steps. No distortion of lower symmetry was looked for, except any that an order of spins or orbitals brings, so the crystal may be unstable against one.", "No lower state came from starting with parallel spins."]}, "run_times": {"relaxation_and_ground_state": ["The learned potential PET-MAD, first guess at the structure, which DFT may not use (16 atoms): 13 s on 4 vCPUs (AMD EPYC).", "r²SCAN single point, 3 runs (16 atoms): from 30 s (168 k-points, light settings) to 53 s (48 k-points, spin-polarised) on 4 vCPUs (Intel Xeon), summing to 2.2 min.", "r²SCAN single point, 3 runs (16 atoms): from 9 s to 27 s (both of those: 168 k-points, spin-polarised, light settings) on 16 vCPUs (Intel Xeon), summing to 53 s.", "r²SCAN relaxation, 3 runs (16 atoms): from 7 s (60 k-points, 5 steps) to 33 s (378 k-points, 4 steps) on 16 vCPUs (Intel Xeon), summing to 66 s.", "r²SCAN single point with band energies (16 atoms, 210 k-points, bands at 197 k-points): 34 s on 16 vCPUs (Intel Xeon).", "Together these used 51 vCPU-minutes."]}}